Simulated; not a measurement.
{"formula": "As2O3", "space_group": "P2_1", "property": "relaxed structure and formation energy", "method": {"name": "r²SCAN+rVV10", "program": "dft", "known_error": "On layered crystals in our tests, it missed measured formation enthalpies by 0.08 eV per atom and volumes by 1.9% on average. Its competing phases and elements may have used any of our builds. Put on one zero, their energies agreed within 0.13 meV per atom in nine of ten, but about one magnetic run in fifty ended in another state."}, "notes": ["The hull is built from a list of measured and predicted phases of these elements, in the same method. Most of those were relaxed by a learned potential and then loosely by DFT, which in a few left the potential's cell as it was.", "A label such as As1 counts that element's sites, in the structure's order.", "A crystal with this formula and space group has been made, but this one began from another, predicted structure, and needn't have the same arrangement of atoms.", "The formation energy is relative to grey As and O₂ molecules.", "The gap in r²SCAN+rVV10 is typically 20 to 30% too narrow, by our tests."], "caution": "Some of these results are doubtful; see the notes after them.", "structure": {"cell": {"a": 8.049, "b": 4.536, "c": 8.886, "beta": 101.8}, "sites": [["As", "2a", 0.0603, 0, 0.1257], ["As", "2a", 0.1342, 0.3475, 0.559], ["As", "2a", 0.3647, -0.0137, 0.9466], ["As", "2a", 0.4265, 0.4261, 0.3741], ["O", "2a", 0.0238, 0.3774, 0.0696], ["O", "2a", 0.0743, 0.7269, 0.5348], ["O", "2a", 0.2186, 0.3056, 0.3859], ["O", "2a", 0.281, -0.0229, 0.1199], ["O", "2a", 0.4274, 0.3662, 0.9584], ["O", "2a", 0.4552, 0.602, 0.5605]], "relaxed_in": "r²SCAN+rVV10", "before_relaxation": {"source": "a calculated one from the Alexandria database", "space_group": "P2_1", "cell": {"a": 8.361, "b": 4.676, "c": 9.861, "beta": 99.84}, "sites": [["As", "2a", 0.0621, 0, 0.1119], ["As", "2a", 0.1295, 0.2793, 0.5488], ["As", "2a", 0.3709, 0.0232, 0.9513], ["As", "2a", 0.4345, 0.3227, 0.3876], ["O", "2a", 0.0062, 0.3683, 0.0651], ["O", "2a", 0.0692, 0.6545, 0.538], ["O", "2a", 0.2205, 0.2634, 0.3919], ["O", "2a", 0.2786, 0.013, 0.1071], ["O", "2a", 0.4308, 0.3992, 0.9613], ["O", "2a", 0.4822, 0.4707, 0.5636]]}}, "values": {"formation_energy_eV_per_atom": -1.292, "energy_above_hull_meV_per_atom": 8, "cohesive_energy_eV_per_atom": 4.23, "band_gap_eV": 3.77, "gap_is_direct": false, "least_direct_gap_eV": 3.91, "density_g_per_cm3": 4.14, "volume_Å3_per_atom": 15.88, "magnetic_order": "none", "dimensions_of_bonding": 2, "is_polar": true, "nearest_neighbours_Å": {"As–O": 1.78}, "neighbours": {"As1, As2, As3 and As4": "3 O at 1.78 to 1.82 Å [AsO₃ trigonal pyramid]", "O1, O2, O3, O4, O5 and O6": "2 As at 1.78 to 1.82 Å (122 to 128° apart)"}, "lowest_mixture_of_other_formulas": [{"formula": "As4O7", "space_group": "P2_1/c", "share_of_atoms": 0.943, "formation_energy_eV_per_atom": -1.244, "structure_is_by_analogy": true}, {"formula": "As", "share_of_atoms": 0.057}], "energy_above_that_mixture_meV_per_atom": -119}, "measured": ["Measured on As2O3 (monoclinic, P21/c): band gap 4.0 eV.", "Measured on As2O3 (phase not stated): cohesive energy 4.16 eV per atom (heats of formation).", "Measured on As4O6 (arsenolite, Fd-3m): cohesive energy 4.1007 eV per atom (0 K).", "Measured on As2O3 (octahedral, Fd-3m): density 3.85 g/cm³ (single crystal).", "Measured on As2O3 (arsenolite, Fd-3m): density 3.87 g/cm³ (298 K, X-ray density).", "Measured on As2O3 (arsenolite (cubic), Fd-3m): density 3.874 g/cm³ (273 K).", "Measured on As2O3 (claudetite (monoclinic), P21/c): formation enthalpy -654.8 kJ/mol.", "Measured on As2O3 (monoclinic (claudetite), P21/c): formation enthalpy -654.8 kJ/mol, or -1.357 eV/atom (298 K).", "Measured on As4O6 (monoclinic, P21/c): formation enthalpy -313 kcal/mol (298 K).", "Measured on As2O3 (P21/c): volume 15.30 Å³/atom (diffraction).", "Measured on As2O3 (P21/c): volume 16.25 Å³/atom (100 K, diffraction)."], "notes_on_the_results": {"notes": ["DFT reaches this structure both by itself and after a learned potential has taken the relaxation's first steps. No distortion of lower symmetry was looked for, except any that an order of spins or orbitals brings, so the crystal may be unstable against one.", "The crystal's relaxation moved far from the starting structure.", "Through its 3 O, each As shares corners with 3 As (As–O–As 122 to 128°).", "The strongest bonds, judged by their lengths, form layers, and the shortest contact between those is As–O at 2.77 Å.", "The crystal lies 8 meV per atom above another structure of this formula, a measured one (COD 9009693) in space group P2_1/c. That structure has a formation energy of −1.299 eV per atom and 15.3 Å³ per atom, and is listed with 20 atoms in its primitive cell. On its own mesh of k-points, that structure's gap is 4.2 eV in r²SCAN+rVV10.", "No moments survive from a start with parallel spins.", "The band gap is indirect, from Γ to a point near k = (0.42, 0, 0.18). The least direct gap lies at a point near k = (0.28, 0, 0.17). Here k is in the reciprocal axes of the conventional cell."]}, "run_times": {"relaxation_and_ground_state": ["The learned potential PET-MAD, first guess at the structure, which DFT may not use (20 atoms): 18 s on 4 vCPUs (AMD EPYC).", "r²SCAN+rVV10 single point, 2 runs (20 atoms, spin-polarised): 9 s (32 k-points) and 12 s (24 k-points) on 16 vCPUs (AMD EPYC).", "r²SCAN+rVV10 relaxation, 5 runs (20 atoms): from 7 s (32 k-points, 2 steps) to 20 s (32 k-points, 10 steps) on 16 vCPUs (AMD EPYC), summing to 66 s.", "r²SCAN+rVV10 single point with band energies, 2 runs (20 atoms, 32 k-points): 11 s (bands at 34 k-points) and 22 s (bands at 93 k-points) on 16 vCPUs (AMD EPYC).", "r²SCAN+rVV10 single point with band energies (20 atoms, 32 k-points, bands at 10 k-points): 18 s on 4 vCPUs (AMD EPYC).", "Together these used 34 vCPU-minutes."]}}